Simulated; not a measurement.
{"formula": "CrB", "space_group": "I4_1/amd", "property": "phonon-limited electrical resistivity", "method": {"name": "An attempt at harmonic phonons and their coupling to the electrons by linear response in r²SCAN, without spin–orbit coupling, and then at the Boltzmann equation, whose result our own script scales to the converged plasma energy", "program": "dft", "known_error": "In our tests it gave 0.35 to 1.6 times the measured resistivities of 37 compounds, and typically 0.85 times."}, "caution": "Some of these results are doubtful; see the notes after them.", "values": {"resistivity_300K_microohm_cm": null}, "structure": {"origin_choice": 2, "cell": {"a": 2.907, "c": 15.594}, "sites": [["Cr", "8e", 0, 0.25, 0.0724], ["B", "8e", 0, 0.25, 0.2174]], "relaxed_in": "r²SCAN", "starting_structure": "a calculated one from the Materials Project"}, "ground_state": {"method": "r²SCAN", "program": "dft", "energy_above_hull_meV_per_atom": 0, "magnetic_order": "antiferromagnetic", "kind_of_order_is_decided_in_this_method": false}, "notes_on_the_results": {"notes": ["No value is given. The ground state has moments, which a run in PBEsol didn't keep, and this calculation is of the crystal without them.", "The run's numbers follow all the same. They may be far off.", "The DFT code relaxed the crystal again in r²SCAN, where its volume is 0.4% smaller. Linear response gave its harmonic phonons and their coupling to the electrons, on a mesh that stands for a supercell 13 Å wide. The electrons' smearing of 0.4 eV, with which the phonons were calculated, can hide a weak charge-density wave. For the sums over the Fermi surface, the phonons and their coupling were interpolated onto a much denser mesh.", "By the Boltzmann equation, phonons give a perfect crystal 14.2 μΩ cm at 300 K, as the inverse of its mean conductivity. It is 12.9 in the plane of a and b, and 17.5 along c.", "Carriers, in r²SCAN: a plasma energy of 4.56 eV, 0.47 states per eV per atom at the Fermi level, and a root mean square speed of 0.37 × 10⁶ m/s. The plasma energy is a root mean square over directions. It is 4.85 in the plane of a and b, and 3.91 along c.", "Scattering: λ = 0.31, and λ_tr = 0.32 with each collision counted by how much it turns the current. Half of λ_tr comes from phonons under 37.0 meV. The lifetime, by Drude's formula, is 16.6 fs.", "In μΩ cm, the resistivity is 1207 λ_tr over the square of the plasma energy in eV, times 0.80 for how fully 300 K excites the phonons, and times 0.96 for the rest: the current favours the states that scatter least, and the bands change within kT of the Fermi level. With only the temperature and the phonons' excitation changed, as in Ziman's formula, it rises by 0.466% per K at 300 K, and falls to 0.62 μΩ cm at 77 K, where that formula errs high. Half of the resistivity at 77 K comes from phonons under 30.9 meV.", "The mean free path, weighted by the current, is 7.04 nm. A square wire 8 nm wide along a, the best of three directions at right angles, would have 22.9 μΩ cm, if its walls scatter every electron diffusely. Wires in other directions may differ: in our two tests on cubic metals, they gave up to 7% more in NiAl, and about twice as much in ReO₃.", "By Drude's formula, the resistivity is scaled from the plasma energy on the Fermi surface's mesh to the converged one. The mean free path isn't scaled, and its change with the mesh isn't given. With an eighth of the points on the mesh for the Fermi surface, the resistivity comes out within 1%, and the wire's differs by under 1%. The full mesh's density of states is within 3% of the converged one. The phonons' own mesh wasn't refined. The phonons were calculated directly at none of the wavevectors that would double the primitive cell, so an instability there could be missed.", "The remaining notes are on the crystal's structure and ground state.", "The magnetic order is undecided, since the lowest states are too close to rank with confidence. DFT often gives a metal weak moments that the real one lacks, so this one's may not be real."]}, "run_times": {"this_property": ["r²SCAN single point, 2 runs (8 atoms): 5 s (128 k-points) and 11 s (1,600 k-points) on 4 vCPUs (AMD EPYC).", "r²SCAN relaxation (8 atoms, 675 k-points, 6 steps): 13 s on 4 vCPUs (AMD EPYC).", "r²SCAN DFPT electron–phonon coupling with its ground state, Boltzmann resistivity and Eliashberg equations (8 atoms, 675 k-points, 25-point q-mesh, 12,800-point fine k- and q-mesh): 86 min on 60 vCPUs (Intel Xeon).", "Together these used 86 vCPU-hours."]}}